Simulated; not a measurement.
{"formula": "Au2Sb3Xe2F19", "space_group": "P-1", "property": "surface energy and band edges", "of": {"face": "(0 1 0)", "termination": "half a plane of F, with Xe at 0.88 Å beneath it as cut"}, "method": {"name": "r²SCAN+rVV10 on a slab, with HSE06 for the band edges that are marked so", "program": "dft", "known_error": "In our tests on ten faces, ionisation energies were on average 0.4 eV off in HSE06 and 0.8 in r²SCAN, and up to 1.1 and 1.7 too low (MgO), and seven faces' affinities 0.3 and 0.4 eV off on average, and up to 0.9 and 1.2; the surface energy is untested."}, "notes": ["The band edges are the crystal's own, and leave out the face's states in the gap.", "Layers, chains or molecules can stay where the learned potential left them, with forces under the limit, so the outer atoms' moves are unsure.", "The cut leaves half of one plane on each side, and a face that ends in a whole plane can have very different values.", "The cut breaks 1.8 Au–F (2.05 Å) bonds per nm², besides 3.5 Au–F (2.70 Å) contacts, for the two new faces together.", "The slab is bare and stoichiometric. A learned potential (PET-OMat) chose its cut and starting positions, from which r²SCAN+rVV10 relaxed it, with its middle held. A reconstruction may have been missed.", "The values leave out spin–orbit coupling."], "caution": "The crystal's structure or ground state is in some doubt; see the notes after the results.", "structure": {"cell": {"a": 6.37, "b": 8.586, "c": 9.074, "alpha": 98.62, "beta": 100.2, "gamma": 112.44}, "sites": [["Au", "2i", 0.0332, 0.7168, 0.6507], ["Sb", "1a", 0, 0, 0], ["Sb", "2i", 0.4729, 0.247, 0.6165], ["Xe", "2i", 0.2537, 0.6197, 0.8656], ["F", "1g", 0, 0.5, 0.5], ["F", "2i", 0.0311, 0.9523, 0.7898], ["F", "2i", 0.1419, 0.2413, 0.0206], ["F", "2i", 0.1577, 0.2408, 0.5479], ["F", "2i", 0.2269, 0.7442, 0.3121], ["F", "2i", 0.2941, 0.0003, 0.0738], ["F", "2i", 0.321, 0.004, 0.5822], ["F", "2i", 0.4006, 0.5081, 0.3487], ["F", "2i", 0.4249, 0.273, 0.816], ["F", "2i", 0.4886, 0.2297, 0.4101]], "relaxed_in": "r²SCAN+rVV10", "starting_structure": "a calculated one from the Materials Project", "slab": {"atoms": 156, "thickness_A": 23.1, "surface_cell": {"a": 9.07, "b": 12.74, "gamma": 100.2}}}, "values": {"surface_energy_J_per_m2": 0.27, "ionisation_energy_eV": 8.0, "electron_affinity_eV": 7.02, "ionisation_energy_hse06_eV": 8.37, "electron_affinity_hse06_eV": 6.99, "gap_at_face_eV": 0.19, "filled_surface_states_above_valence_top_eV": 0.39, "empty_surface_states_below_conduction_bottom_eV": 0.4, "tensile_surface_stress_averaged_over_directions_N_per_m": 0.3, "outer_atoms_move_out_from_slab_middle_A": {"F": {"least": -0.2, "greatest": 0.1}}}, "ground_state": {"method": "r²SCAN+rVV10", "program": "dft", "energy_above_hull_meV_per_atom": 1, "magnetic_order": "none"}, "notes_on_the_results": {"notes": ["The remaining notes are on the crystal's structure and ground state.", "In our tests on compounds of Rh, Ir, Pd, Pt or Au with oxygen or a halogen, so narrow a gap in r²SCAN+rVV10 was typically 45 to 65% narrower than HSE06's, which may itself be too wide."]}, "run_times": {"this_property": ["The learned potential PET-OMat, first guess at the structure, which DFT may not use (26 atoms): 12 s on 4 vCPUs (Intel Xeon).", "The learned potential PET-OMat, screening and relaxations of candidate slabs, 5 runs: from 2.0 min (at most 128 atoms, 1 face) to 13 min (at most 128 atoms, 15 faces) on 16 vCPUs, summing to 26 min.", "r²SCAN+rVV10 relaxation in a fixed cell, 6 runs (cell with vacuum): from 47 s (78 atoms, 6 k-points, 7 steps) to 5.8 min (156 atoms, 6 k-points, 8 steps) on 16 vCPUs, summing to 19 min.", "r²SCAN+rVV10 single point, 18 runs: from 23 s (52 atoms, 6 k-points, cell with vacuum) to 10 min (78 atoms, 63 k-points, cell with vacuum) on 16 vCPUs, summing to 41 min.", "r²SCAN+rVV10 single point with band energies, 5 runs: from 5 s (26 atoms, 40 k-points, bands at 1 k-point) to 5.9 min (130 atoms, 9 k-points, bands at 14 k-points, cell with vacuum) on 16 vCPUs, summing to 11 min.", "HSE06 single point with band energies (26 atoms, 40 k-points, bands at 5 k-points): 44 s on 32 vCPUs (Intel Xeon).", "HSE06 single point, 3 runs (cell with vacuum): from 3.6 min (52 atoms, 6 k-points) to 9.1 min (104 atoms, 4 k-points) on 16 vCPUs (Intel Xeon), summing to 17 min.", "Together these used 31 vCPU-hours.", "These runs were for 5 cuts of its faces together."]}}